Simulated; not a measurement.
{"material": "amorphous Ge₅Se₈₅Te₁₀", "family": "infrared chalcogenide glasses", "design": {"base": "Se", "second": "Ge", "second_percent": 5, "third": "Te", "third_percent": 10, "fourth": null, "fourth_percent": 0}, "nominal_atomic_percent": {"Ge": 5.0, "Se": 85.0, "Te": 10.0}, "method": "A learned potential (a NEP) cooled 6 melts of about 100 atoms (starting temperature 1200 K) at 0.7 K/ps, under 0.3 GPa, and another, PET-MAD, annealed them. r²SCAN+rVV10 then relaxed each glass's atoms and volume at 0 K. The melts were cooled under a load, which was chosen to bring six trial glasses near their measured densities. So fast a quench leaves more disorder than a real glass has, and the composition may really crystallise or unmix. VASP then calculated the cells in r²SCAN+rVV10 at one k-point, without spin. A cell counts as relaxed if no force is over 0.15 eV/Å. A learned potential proposes how the ions follow a strain or a field, and directions in which it slides are pinned. That can leave one cell's modulus a fifth too high. The moduli are Voigt's averages, an upper bound. Neighbours are counted within 0.4 Å of the sum of their covalent radii but not across four-membered rings, and their means are over the atoms. The mean bond length averages each kind of bond's median. The formation energy is from the elements' crystals and molecules, whose runs had their own cutoff and k-meshes, with no correction. The electrons' responses are plain r²SCAN's. The spectrum is of independent electrons on a finer mesh, with the empty bands raised by HSE06's shift. Tauc's line is fitted where α is 100,000 to 400,000 per cm. The index is at 1550 nm, from that spectrum alone. The index leaves out the defects' absorption, below the Tauc gap or under 0.25 eV in r²SCAN. A nearly gapless cell's index can be a fifth from the others'.", "check_against_measurements": {"summary": "Against measurements on chalcogenide films and glasses, this method's mean error, and its root-mean-square error in a change, were: density 3% low and 4% (32 cases, and 1 with no value); Young's modulus 14% low and 20% (32 cases); index 7% high and 11% (18 cases); dielectric constant κ 4% high and 24% (8 cases, and 2 with no value); Tauc gap 22% low and 29% (27 cases). Over amorphous materials of all sorts, they were 1% high and 2% for 50 bond lengths, and 1% high and 13% for 53 coordination numbers. Between like materials the Tauc gap did no better than predicting no change. There were too few cases to judge dielectric constant κ. No formation energy or thermal conductivity was compared.", "properties": {"density": {"bar": "met", "least_change_taken_as_resolved": "10%"}, "Young's modulus": {"bar": "missed, with an error in a change of 20%, against a bar of 13% and 44% for predicting no change", "least_change_taken_as_resolved": "22%"}, "refractive index": {"bar": "missed, with an error in a change of 11%, against a bar of 3.5% and 22% for predicting no change", "least_change_taken_as_resolved": "13%"}, "mean bond length": {"bar": "missed, with an error in a change of 2.7% among films, against a bar of 2% and 22% for predicting no change", "least_change_taken_as_resolved": "4%"}, "mean coordination number": {"bar": "missed, with an error in a change of 13% (15% among films), against a bar of 10% and 69% for predicting no change", "least_change_taken_as_resolved": "17%"}}, "failed": {"Tauc gap, between like materials": "an error in a change of 29%, against a bar of 9% and 24% for predicting no change"}}, "remarks": ["Tauc's line is fitted to the cells' mean r²SCAN spectrum of independent electrons, raised by that much, where α is 100,000 to 400,000 cm⁻¹."], "density_g_per_cm3": {"mean": 4.402, "standard_error": 0.013, "cells": 6}, "youngs_modulus_gpa": {"mean": 12.694, "standard_error": 0.341, "cells": 6}, "refractive_index": {"mean": 2.78, "standard_error": 0.011, "cells": 4}, "static_dielectric_constant": {"mean": 10.443, "standard_error": 0.471, "cells": 3}, "tauc_gap_ev": {"mean": 1.38, "standard_error": 0.03, "cells": 4}, "mean_coordination": {"mean": 2.12, "standard_error": 0.009, "cells": 6}, "mean_bond_length_angstrom": {"mean": 2.409, "standard_error": 0.002, "cells": 6}, "formation_energy_ev_per_atom": {"mean": 0.05, "standard_error": 0.001, "cells": 6}, "reuss_lower_bound_on_youngs_modulus_gpa": 11.405, "neighbours": {"Ge": {"Se": {"number": 3.967, "median_distance_angstrom": 2.39}}, "Se": {"Ge": {"number": 0.233, "median_distance_angstrom": 2.39}, "Se": {"number": 1.518, "median_distance_angstrom": 2.359}, "Te": {"number": 0.253, "median_distance_angstrom": 2.571}}, "Te": {"Se": {"number": 2.15, "median_distance_angstrom": 2.571}, "Te": {"number": 0.033, "median_distance_angstrom": 2.943}}}, "spectrum": {"note": "Near and below the gap it includes the defect states that so fast a quench leaves.", "photon_energy_ev": [0.4, 0.9, 1.4, 1.9, 2.4, 2.9, 3.4, 3.9, 4.4], "epsilon_2": [0.0, 0.182, 0.162, 2.043, 5.778, 8.035, 8.837, 8.627, 7.652]}, "notes_on_the_results": {"remarks": ["Cell 3 gave no response to a field. Its gap in r²SCAN is under 0.25 eV, which is too narrow for a finite field.", "HSE06's highest filled and lowest empty levels at Γ, which may be a defect's, lie 1.40, 1.82, 0.60, 1.72 eV apart in the cells. It puts the six levels on each side of the gap 0.55 eV further apart, on average, than r²SCAN does.", "The cells' own indices are 2.808, 2.757, 2.781, 2.775, and those cells' mean density is 4.398 g/cm³."]}, "run_times": ["melt and quench on a learned NEP in LAMMPS, and an anneal on PET-MAD-S 1.6, 6 runs (100 atoms): 1,049 to 1,454 s each on 4 vCPUs (AMD EPYC).", "r²SCAN+rVV10 relaxation in VASP, 6 runs (100 atoms): 1,547 to 4,330 s each on 16 vCPUs (AMD EPYC, Intel Xeon).", "r²SCAN response to a field in VASP, 3 runs (100 atoms): 2,254 to 2,890 s each on 16 vCPUs (AMD EPYC).", "r²SCAN+rVV10 force constants in VASP, 3 runs (100 atoms): 589 to 682 s each on 16 vCPUs (AMD EPYC).", "r²SCAN+rVV10 elastic constants in VASP, 6 runs (100 atoms): 927 to 1,599 s each on 16 vCPUs (AMD EPYC, Intel Xeon).", "HSE06 levels in VASP, 4 runs (100 atoms): 192 to 347 s each on 16 vCPUs (AMD EPYC).", "r²SCAN optical spectrum in VASP, 4 runs (100 atoms): 670 to 797 s each on 16 vCPUs (AMD EPYC).", "r²SCAN response to a field in VASP, with no result: 98 s on 16 vCPUs (AMD EPYC)."]}